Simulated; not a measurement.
{"formula": "RbKSnSeS2", "space_group": "P-1", "property": "orbital make-up of the electronic states", "method": {"name": "r²SCAN+rVV10, with Löwdin's projections of the states", "program": "our DFT code", "known_error": "In our tests on 61 crystals, our DFT code and VASP agreed within 0.05 eV on a centre and 1 point on a share nine times in ten, but another choice of orbitals often changes a share by 10 to 60% of itself, and typically moves a centre by 0.1 eV, or by 0.3 for an early metal's d and 0.7 for a metal's p."}, "notes": ["Our DFT code projects the states on free atoms' orbitals, made orthogonal by Löwdin's method, and our own script averages over energy, so counts and shares are approximate.", "A shell's centre is the mean energy of the middle 80% of its filled states, over all its element's atoms, and its marks are the means around their 10% and 90% points. Its count includes its share of the bonds, so a formally empty shell has one too.", "Energies are from the valence-band top, and states are counted down to −17 eV. A shell may have gaps between its marks, so its centre is a mean and needn't be a level. Weight in a distant band can pull a mark far out, and the centre too.", "The shares of the highest filled and the lowest empty state are means over any states that are degenerate with them. Those within 0.3 eV can differ, since a flatter band nearby can outweigh that state.", "The rest of the states lies in shells that aren't named, such as most elements' outer s, or in no orbital, as between the atoms. At the lowest empty state it is so large that the named shells are a poor description. Most metals' empty p shells aren't projected on, so their neighbours' counts and shares take in part of that weight.", "These states are calculated without spin–orbit coupling, which would split Rb 4p, Se 4p and Sn 5p.", "The remaining notes are on the crystal's structure and ground state.", "The gap in r²SCAN+rVV10 is typically 20 to 30% too narrow, by our tests."], "values": {"filled_shells": {"Rb 4p": {"electrons_per_atom": 6.0, "centre_eV": -10.03, "lower_mark_eV": -10.2, "upper_mark_eV": -9.9}, "K 3p": {"electrons_per_atom": 6.0, "centre_eV": -12.79, "lower_mark_eV": -12.9, "upper_mark_eV": -12.6}, "Sn 5s": {"electrons_per_atom": 1.2, "centre_eV": -7.8, "lower_mark_eV": -13.2, "upper_mark_eV": -5.5}, "Sn 5p": {"electrons_per_atom": 2.0, "centre_eV": null, "lower_mark_eV": null, "upper_mark_eV": -1.9}, "Se 4p": {"electrons_per_atom": 4.9, "centre_eV": -0.87, "lower_mark_eV": -3.1, "upper_mark_eV": -0.2}, "S 3p": {"electrons_per_atom": 4.9, "centre_eV": -1.59, "lower_mark_eV": -4.3, "upper_mark_eV": -0.5}}, "shares_within_0.3_eV_of_the_valence_band_top_percent": {"Se 4p": 78, "S 3p": 18, "Sn 5p": 1, "the rest": 3}, "shares_within_0.3_eV_of_the_conduction_band_bottom_percent": {"S 3p": 25, "Sn 5s": 24, "Se 4p": 16, "Sn 5p": 1, "the rest": 34}, "shares_of_the_highest_filled_state_percent": {"Se 4p": 86, "S 3p": 12, "Sn 5p": 1, "the rest": 1}, "shares_of_the_lowest_empty_state_percent": {"Sn 5s": 19, "S 3p": 19, "Se 4p": 14, "the rest": 49}}, "structure": {"cell": {"a": 6.867, "b": 7.622, "c": 8.467, "alpha": 76.39, "beta": 72.26, "gamma": 65.84}, "sites": [["Rb", "2i", 0.1707, 0.4474, 0.1745], ["K", "2i", 0.4088, 0.7863, 0.3749], ["Sn", "2i", 0.1426, 0.936, 0.8063], ["Se", "2i", 0.1337, 0.1899, 0.564], ["S", "2i", 0.2345, 0.0265, 0.0306], ["S", "2i", 0.3357, 0.6089, 0.769]], "relaxed_in": "r²SCAN+rVV10", "starting_structure": "a calculated one from the Open Quantum Materials Database"}, "ground_state": {"method": "r²SCAN+rVV10", "program": "our DFT code", "energy_above_hull_meV_per_atom": 0, "magnetic_order": "none"}, "notes_on_the_results": {"notes": ["Part of Sn 5p lies far down, among the s bands, which pull its lower mark down to −11.9 eV, and can pull its centre too, which comes out at −5.06 eV, so neither is given as a value.", "The highest energy at which Rb 4p holds most of the states is −9.82 eV, and the next band begins 3.40 eV above that. The highest energy at which K 3p holds most of the states is −12.67 eV, and the next band begins 0.55 eV above that."]}, "run_times": {"this_property": ["Our DFT code, r²SCAN+rVV10 single point with density of states (12 atoms, 4×4×4 k-mesh, 504-point k-mesh for the density of states): 33 s on 16 vCPUs (AMD EPYC)."]}}